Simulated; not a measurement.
{"formula": "ErS2", "space_group": "P2_1/c", "property": "orbital make-up of the electronic states", "method": {"name": "r²SCAN, with Löwdin's projections of the states", "program": "our DFT code", "known_error": "In our tests on 61 crystals, our DFT code and VASP agreed within 0.05 eV on a centre and 1 point on a share nine times in ten, but another choice of orbitals often changes a share by 10 to 60% of itself, and typically moves a centre by 0.1 eV, or by 0.3 for an early metal's d and 0.7 for a metal's p."}, "notes": ["Our DFT code projects the states on free atoms' orbitals, made orthogonal by Löwdin's method, and our own script averages over energy, so counts and shares are approximate.", "A shell's centre is the mean energy of the middle 80% of its filled states, over all its element's atoms, and its marks are the means around their 10% and 90% points. Its count includes its share of the bonds, so a formally empty shell has one too.", "Energies are from the valence-band top, and states are counted down to −17 eV. A shell may have gaps between its marks, so its centre is a mean and needn't be a level. Weight in a distant band can pull a mark far out, and the centre too.", "The shares of the highest filled and the lowest empty state are means over any states that are degenerate with them. Those within 0.3 eV can differ, since a flatter band nearby can outweigh that state.", "The rest of the states lies in shells that aren't named, such as most elements' outer s, or in no orbital, as between the atoms. Most metals' empty p shells aren't projected on, so their neighbours' counts and shares take in part of that weight.", "The d shell of Er is wide enough to take in part of the neighbours' states, so its weight in the filled states can be too high.", "The remaining notes are on the crystal's structure and ground state.", "A real form can lie above another if it is made at high pressure or temperature. DFT can also misrank two forms, as r²SCAN puts rutile above anatase, and hcp Co above bcc.", "Er is calculated as trivalent, with its 4f electrons held in the core, so their moment and levels are left out. Its PAW file is pslibrary's, regenerated with an added f projector that was set by agreement with VASP."], "caution": "The crystal's structure or ground state is in some doubt; see the notes after the results.", "values": {"filled_shells": {"Er 5d": {"electrons_per_atom": 1.9, "centre_eV": null, "lower_mark_eV": null, "upper_mark_eV": -1.9}, "S 3p": {"electrons_per_atom": 4.5, "centre_eV": -3.35, "lower_mark_eV": -6.0, "upper_mark_eV": -1.4}}, "shares_within_0.3_eV_of_the_valence_band_top_percent": {"S 3p": 88, "Er 5d": 5, "the rest": 7}, "shares_within_0.3_eV_of_the_conduction_band_bottom_percent": {"Er 5d": 88, "S 3p": 3, "the rest": 9}, "shares_of_the_highest_filled_state_percent": {"S 3p": 88, "Er 5d": 5, "the rest": 7}, "shares_of_the_lowest_empty_state_percent": {"Er 5d": 90, "S 3p": 1, "the rest": 9}}, "structure": {"cell": {"a": 7.81, "b": 3.86, "c": 7.78, "beta": 90.14}, "sites": [["Er", "4e", 0.2251, 0.2115, 0.3707], ["S", "4e", 0.1308, 0.7379, 0.1257], ["S", "4e", 0.4964, 0.6629, 0.3883]], "relaxed_in": "r²SCAN", "starting_structure": "a calculated one from the Materials Project"}, "ground_state": {"method": "r²SCAN", "program": "our DFT code", "energy_above_hull_meV_per_atom": 29, "magnetic_order_without_4f_moments": "none"}, "notes_on_the_results": {"notes": ["Part of Er 5d lies far down, among the s bands, which pull its lower mark down to −12.8 eV, and can pull its centre too, which comes out at −4.65 eV, so neither is given as a value.", "The remaining notes are on the crystal's structure and ground state.", "Another structure of this formula, one from OQMD in space group C2/m, lies 21 meV per atom below the crystal.", "At its size, the gap in r²SCAN is typically 20 to 40% too narrow, by our tests, and can be under half the real one."]}, "run_times": {"this_property": ["Our DFT code, r²SCAN single point with density of states (12 atoms, 128 k-points, 686-point k-mesh for the density of states): 20 s on 16 vCPUs (AMD EPYC)."]}}